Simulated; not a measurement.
{"material": "amorphous SiO₂/largely crystalline HfO₂ with an oxide layer of 75% Eu and 25% La", "family": "dipole layers between amorphous silica and largely crystalline hafnia", "design": {"dopant": "Eu", "codopant": "La", "share": 25}, "added_cations_1e14_per_cm2": {"Eu": 5.44, "La": 1.81}, "method": "Learned potentials made this structure. NEP89 quenched the two films, and PET-MAD relaxed them, and then, with every mass set to 25 u, melted the middle of the stack at 5000 K, held it at 3200 K for 4.5 ps, cooled it to 1400 K in 9 ps and then to 100 K, and relaxed it. r²SCAN in VASP at 420 eV (PAW, Γ point, dipole correction) then relaxed it for up to 12 steps, towards 0.12 eV/Å. Atoms tagged 0 stayed where the potentials put them, and those tagged 2 moved as one body. A threshold shift is the vacuum step of a blank, which is the same stack with a layer of HfO₂, less this stack's. The learned potential is poor for open 4f shells, so it melted Y in place of Eu, and only the DFT relaxation tells the two apart. There Eu is trivalent, with its 4f electrons held in the core, so their levels are left out of the gap. Our DFT code has no PAW file of Eu, Gd or Yb with 4f in the core, so VASP calculated these cells. The undoped ones are our DFT code's.", "check_against_measurements": "This method missed its check: for six elements, differences between mean shifts were 0.32 V off, where 0.25 was allowed and predicting no change gives 0.44. That supports a large change's direction, and not its size. The other quantities are unchecked. No measured shift was compared for Eu.", "limits": "There is no silicon channel, gate metal or fixed charge, and the layer was put at the interface by hand. The potentials have no explicit long-range electrostatics. PET-MAD's energies favour large dipoles more than r²SCAN's do, so it probably exaggerates differences between layers. The slab's free faces can set its gap. The melt's height is fixed by an assumed volume for each oxide, which the added thickness mostly repeats.", "note": "This is one small glass. Its step scatters from glass to glass by 0.6 to 1.2 V, depending on the layer, so only the mean of many is a prediction. A state's shares are of its weight inside VASP's PAW spheres, and another division would give other shares.", "zero_of_the_shifts": "The blank only adds HfO₂ to HfO₂, which should shift nothing, yet its vacuum step lies 0.26 ± 0.05 V from that of the stack with no layer, for an unknown cause. So the zero of these shifts is unsure by about that much, and those from the blank were mostly more negative than the measured ones.", "threshold_shift_of_all_cells_V": {"mean": -0.453, "standard_error": 0.068, "cells": 128, "mean_from_the_stack_with_no_layer": -0.188}, "r2SCAN": {"vacuum_step_hafnia_less_silica_eV": -0.281, "slab_gap_eV": 4.357, "highest_filled_state_shares": {"O": 0.91, "Si": 0.0, "Hf": 0.07, "Eu": 0.02, "La": 0.01}, "lowest_empty_state_shares": {"O": 0.13, "Si": 0.0, "Hf": 0.81, "Eu": 0.03, "La": 0.03}, "threshold_shift_V": -1.341, "largest_force_left_eV_per_angstrom": 0.158, "dopants": {"Eu": {"effective_coordination_number": 5.29, "oxygen_bond_angstrom": 2.315, "share_of_its_oxygens_on_Si": 0.46, "share_of_its_oxygens_on_Hf": 0.61}, "La": {"effective_coordination_number": 4.76, "oxygen_bond_angstrom": 2.409, "share_of_its_oxygens_on_Si": 0.5, "share_of_its_oxygens_on_Hf": 0.6}}, "Si_O_Si_bridges": 41, "oxygens_on_one_Si": 13, "O_O_bonds": 0}, "structure_from_the_learned_potentials": {"cell_angstrom": [10.5, 10.5, 29.0], "elements": "O Si O Si O O O Si Si Si Si O O O O O O O Si O O O O O O O O Si Si O O O Si Si Si Si O O O O O Si O Si Si O O Si O O O Si Si Si O O Si O O O O O O O O O O Si Si O O Si O O O O Hf O Hf O Hf O O O O O O O Hf O O O O Hf O Hf Hf Hf Hf Hf O O O O O O O O Hf Hf O O O O O O O O Hf Hf O O Hf O Hf O O Hf O Hf O Hf O O Hf O Hf O Hf Hf O Hf O O Eu Eu O O O O O O O La O Eu O La O O Eu Eu O Eu", "tags": "11100011011101111000110011011101001011001111000111100000000100000100000112211211111112122112122122112222121111211122211212222222211211212212112211111111111111111111", "positions_angstrom": [[3.863, 6.637, 11.739], [3.676, 0.195, 16.867], [8.854, 3.359, 10.858], [8.991, 2.382, 6.206], [5.299, 9.043, 7.105], [9.316, 6.219, 5.12], [0.258, 9.653, 12.18], [9.405, 1.831, 11.088], [4.609, 7.704, 7.688], [1.863, 2.92, 10.945], [4.765, 10.141, 14.012], [1.526, 10.394, 9.885], [9.418, 9.768, 7.468], [8.85, 1.17, 12.438], [6.685, 2.567, 9.606], [2.288, 8.392, 11.087], [4.03, 4.907, 9.802], [3.86, 3.095, 7.993], [1.38, 1.75, 6.565], [6.755, 5.609, 5.113], [2.524, 1.271, 16.356], [4.314, 7.695, 9.302], [10.026, 8.776, 5.119], [5.055, 3.831, 5.854], [8.082, 4.047, 14.301], [8.843, 1.017, 9.768], [8.08, 2.36, 7.56], [3.152, 7.234, 10.364], [0.718, 5.514, 10.165], [6.486, 3.735, 11.812], [10.437, 7.407, 7.318], [3.584, 0.552, 13.456], [5.292, 5.45, 5.786], [2.692, 6.386, 6.137], [2.611, 0.83, 9.228], [8.342, 5.941, 8.746], [7.286, 5.234, 9.74], [9.845, 5.623, 9.346], [0.071, 2.704, 6.478], [8.96, 0.892, 5.502], [1.582, 4.029, 9.67], [0.916, 9.223, 10.798], [2.453, 3.484, 12.327], [4.121, 7.037, 13.36], [9.948, 10.167, 5.969], [8.339, 5.241, 7.305], [8.464, 3.611, 5.287], [7.594, 1.487, 8.811], [10.33, 8.536, 9.757], [0.572, 5.535, 11.732], [4.763, 10.26, 15.678], [4.161, 2.634, 6.471], [5.199, 0.071, 7.62], [8.218, 5.172, 5.686], [0.951, 0.298, 5.967], [2.693, 2.35, 5.8], [10.4, 7.28, 5.687], [2.547, 5.174, 7.23], [3.906, 0.121, 8.598], [1.928, 6.456, 9.589], [8.208, 7.57, 8.587], [5.4, 6.366, 7.153], [3.919, 6.022, 5.103], [6.625, 0.3, 8.328], [1.715, 1.569, 8.128], [0.515, 2.077, 11.257], [4.995, 1.237, 6.494], [9.597, 8.398, 8.317], [3.162, 4.442, 8.558], [3.12, 7.67, 7.031], [1.366, 6.71, 5.285], [7.332, 3.784, 10.467], [8.245, 2.648, 20.065], [1.751, 9.753, 23.893], [1.752, 6.256, 23.897], [7.833, 6.026, 16.24], [4.012, 4.679, 19.761], [1.75, 2.753, 23.893], [6.769, 2.923, 18.677], [10.466, 8.386, 17.789], [3.993, 1.046, 19.781], [10.333, 6.209, 20.16], [2.319, 0.507, 18.788], [5.551, 6.353, 20.19], [5.562, 7.883, 17.961], [4.156, 4.506, 21.884], [4.53, 8.562, 13.631], [9.406, 4.511, 21.882], [2.902, 8.004, 23.469], [5.243, 9.879, 20.24], [2.713, 5.624, 18.701], [9.41, 8.003, 21.884], [0.668, 6.289, 16.104], [2.898, 1.004, 23.466], [6.677, 1.006, 22.08], [9.382, 7.313, 16.202], [0.316, 9.754, 22.364], [5.567, 6.255, 22.368], [6.311, 8.274, 19.718], [6.482, 6.028, 17.818], [9.403, 1.01, 21.881], [1.431, 4.506, 22.079], [9.442, 9.758, 23.832], [9.44, 2.758, 23.833], [7.983, 7.305, 18.734], [9.444, 6.255, 23.839], [4.802, 0.839, 17.87], [3.051, 2.907, 19.635], [9.601, 8.074, 19.707], [9.054, 3.249, 15.892], [6.681, 4.507, 22.078], [8.404, 1.446, 15.25], [8.37, 9.064, 15.877], [0.26, 2.802, 20.209], [4.152, 1.005, 21.883], [7.003, 6.255, 23.896], [4.193, 9.756, 23.841], [0.059, 9.795, 20.232], [9.463, 4.348, 19.705], [8.148, 1.006, 23.465], [5.287, 3.356, 14.09], [4.193, 6.253, 23.837], [8.152, 8.004, 23.468], [1.436, 8.005, 22.077], [2.899, 4.503, 23.467], [7.0, 2.757, 23.894], [6.683, 8.004, 22.079], [5.563, 2.756, 22.367], [7.002, 9.754, 23.894], [9.058, 0.799, 19.723], [9.75, 7.458, 14.235], [5.564, 9.754, 22.368], [7.566, 1.071, 18.225], [7.665, 4.759, 18.961], [0.313, 2.756, 22.364], [5.269, 4.371, 18.319], [8.15, 4.506, 23.467], [1.427, 1.005, 22.077], [0.942, 10.074, 17.27], [0.315, 6.256, 22.368], [5.455, 2.552, 20.208], [6.274, 4.795, 15.019], [4.158, 8.011, 21.886], [4.19, 2.755, 23.836], [6.999, 0.105, 16.398], [9.412, 9.69, 13.915], [8.026, 9.508, 19.917], [6.312, 0.106, 13.795], [5.104, 5.847, 16.254], [10.278, 0.984, 18.037], [2.862, 9.253, 17.02], [9.958, 3.774, 17.75], [2.823, 6.508, 14.177], [1.687, 1.584, 14.119], [0.5, 10.293, 15.302], [1.361, 2.583, 18.351], [3.014, 1.947, 10.346], [2.944, 6.809, 16.809], [5.374, 6.004, 13.532], [7.029, 3.458, 16.624], [0.688, 5.687, 13.954], [4.49, 4.409, 12.098], [0.328, 3.488, 14.844], [7.108, 2.168, 13.439]]}, "structure_after_r2SCAN": {"cell_angstrom": [10.5, 10.5, 29.0], "elements": "O Si O Si O O O Si Si Si Si O O O O O O O Si O O O O O O O O Si Si O O O Si Si Si Si O O O O O Si O Si Si O O Si O O O Si Si Si O O Si O O O O O O O O O O Si Si O O Si O O O O Hf O Hf O Hf O O O O O O O Hf O O O O Hf O Hf Hf Hf Hf Hf O O O O O O O O Hf Hf O O O O O O O O Hf Hf O O Hf O Hf O O Hf O Hf O Hf O O Hf O Hf O Hf Hf O Hf O O Eu Eu O O O O O O O La O Eu O La O O Eu Eu O Eu", "tags": "11100011011101111000110011011101001011001111000111100000000100000100000112211211111112122112122122112222121111211122211212222222211211212212112211111111111111111111", "positions_angstrom": [[3.763, 6.731, 11.702], [3.3, 0.47, 16.679], [8.744, 3.427, 10.803], [8.991, 2.382, 6.206], [5.299, 9.043, 7.105], [9.316, 6.219, 5.12], [0.139, 9.782, 12.149], [9.31, 1.916, 11.078], [4.609, 7.704, 7.688], [1.8, 2.942, 10.894], [4.451, 10.305, 13.86], [1.511, 10.426, 9.879], [9.418, 9.768, 7.468], [8.791, 1.351, 12.483], [6.606, 2.608, 9.553], [2.198, 8.443, 11.089], [4.02, 4.965, 9.773], [3.86, 3.095, 7.993], [1.38, 1.75, 6.565], [6.755, 5.609, 5.113], [2.175, 1.554, 16.171], [4.279, 7.751, 9.294], [10.026, 8.776, 5.119], [5.055, 3.831, 5.854], [7.922, 4.23, 14.355], [8.747, 1.035, 9.809], [8.08, 2.36, 7.56], [3.081, 7.32, 10.332], [0.714, 5.558, 10.119], [6.349, 3.824, 11.751], [10.437, 7.407, 7.318], [3.279, 0.693, 13.253], [5.292, 5.45, 5.786], [2.692, 6.386, 6.137], [2.614, 0.843, 9.234], [8.342, 5.941, 8.746], [7.226, 5.281, 9.691], [9.84, 5.617, 9.308], [0.071, 2.704, 6.478], [8.96, 0.892, 5.502], [1.583, 4.074, 9.624], [0.845, 9.301, 10.811], [2.278, 3.508, 12.308], [3.916, 7.16, 13.325], [9.948, 10.167, 5.969], [8.339, 5.241, 7.305], [8.464, 3.611, 5.287], [7.546, 1.518, 8.811], [10.303, 8.57, 9.756], [0.537, 5.58, 11.677], [4.395, 10.518, 15.516], [4.161, 2.634, 6.471], [5.199, 0.071, 7.62], [8.218, 5.172, 5.686], [0.951, 0.298, 5.967], [2.693, 2.35, 5.8], [10.4, 7.28, 5.687], [2.547, 5.174, 7.23], [3.906, 0.121, 8.598], [1.888, 6.527, 9.536], [8.208, 7.57, 8.587], [5.4, 6.366, 7.153], [3.919, 6.022, 5.103], [6.625, 0.3, 8.328], [1.715, 1.569, 8.128], [0.425, 2.128, 11.129], [4.995, 1.237, 6.494], [9.597, 8.398, 8.317], [3.162, 4.442, 8.558], [3.12, 7.67, 7.031], [1.366, 6.71, 5.285], [7.212, 3.84, 10.427], [7.802, 3.022, 19.921], [1.255, 10.135, 23.69], [1.256, 6.637, 23.694], [7.472, 6.315, 16.24], [3.6, 4.906, 19.557], [1.253, 3.134, 23.691], [6.347, 3.26, 18.546], [10.076, 8.668, 17.667], [3.514, 1.38, 19.605], [9.93, 6.573, 20.004], [1.85, 0.843, 18.638], [5.061, 6.762, 19.88], [5.439, 8.493, 17.692], [3.66, 4.887, 21.681], [4.204, 8.707, 13.588], [8.91, 4.893, 21.68], [2.406, 8.386, 23.266], [4.798, 10.249, 20.072], [2.275, 5.659, 18.365], [8.913, 8.385, 21.681], [0.416, 6.51, 16.026], [2.402, 1.385, 23.263], [6.181, 1.388, 21.877], [9.089, 7.473, 16.116], [-0.18, 10.135, 22.161], [5.071, 6.637, 22.165], [5.943, 8.716, 19.561], [6.078, 6.414, 17.785], [8.906, 1.392, 21.678], [0.935, 4.887, 21.876], [8.946, 10.139, 23.629], [8.944, 3.14, 23.63], [7.586, 7.578, 18.774], [8.948, 6.637, 23.636], [4.372, 1.12, 17.73], [2.579, 3.199, 19.508], [9.195, 8.438, 19.553], [8.727, 3.251, 15.931], [6.185, 4.888, 21.875], [7.992, 1.499, 15.241], [8.07, 9.161, 15.782], [-0.215, 3.132, 19.984], [3.656, 1.386, 21.68], [6.507, 6.636, 23.694], [3.697, 10.138, 23.638], [-0.374, 10.204, 20.008], [9.024, 4.72, 19.555], [7.652, 1.387, 23.262], [5.124, 3.581, 14.096], [3.697, 6.634, 23.634], [7.656, 8.386, 23.265], [0.94, 8.386, 21.875], [2.402, 4.884, 23.265], [6.504, 3.139, 23.692], [6.187, 8.385, 21.876], [5.067, 3.138, 22.164], [6.506, 10.136, 23.691], [8.698, 1.246, 19.513], [9.408, 7.509, 14.149], [5.068, 10.136, 22.166], [7.197, 1.452, 18.081], [7.224, 5.091, 18.83], [-0.183, 3.137, 22.162], [4.877, 4.685, 18.131], [7.654, 4.887, 23.264], [0.931, 1.386, 21.874], [0.545, 10.384, 17.224], [-0.181, 6.638, 22.165], [4.961, 2.95, 20.035], [6.102, 5.044, 15.048], [3.662, 8.392, 21.684], [3.694, 3.136, 23.633], [6.568, 0.068, 16.486], [9.046, 9.798, 13.826], [7.626, 9.92, 19.661], [6.01, 0.18, 13.61], [4.828, 6.189, 16.166], [9.859, 1.43, 17.709], [2.462, 9.557, 16.896], [9.512, 4.196, 17.623], [2.604, 6.582, 14.095], [1.3, 1.631, 13.951], [0.156, 10.434, 15.236], [1.004, 3.074, 18.008], [2.987, 1.988, 10.332], [2.601, 7.093, 16.624], [5.221, 6.2, 13.528], [6.729, 3.69, 16.543], [0.357, 5.701, 13.93], [4.323, 4.504, 12.145], [0.058, 3.495, 14.967], [6.856, 2.282, 13.447]]}, "run_times": ["melt and quench of 2 cells with the learned potential PET-MAD, 64 runs (164 atoms): 1,841 to 7,386 s each on 4 vCPUs (AMD EPYC, Intel Xeon).", "r²SCAN relaxation in VASP, 128 runs (164 atoms): 1,684 to 7,032 s each on 16 vCPUs (AMD EPYC, Intel Xeon).", "HSE06 single point in VASP, 4 runs (164 atoms): 1,469 to 5,395 s each on 16 vCPUs (AMD EPYC, Intel Xeon)."]}